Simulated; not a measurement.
{"material": "amorphous Al₂Sn₂O₇ on monolayer WSe₂", "family": "amorphous insulators on monolayer channels", "design": {"channel": "WSe2", "host": "Sn", "guest": "Al", "share": 0.5, "nitrogen": 0}, "what": "one periodic stack of amorphous Al₂Sn₂O₇ and monolayer WSe₂, with two interfaces", "formula": "Al24Sn24W12H8O88Se24", "method": "A stack is periodic, with one perfect trigonal prismatic sheet of 12 formula units between the two faces of a film of the insulator. The film was melted and quenched alone by the learned potential PET-MAD, with every mass set to 25 u, and four hydrogens on each face, which extra anions balance (two H₂O in an oxide). Restraints kept it within 21 Å, the anions apart, and each hydrogen on an anion near its face. That potential, with D3's dispersion, laid the sheet on the film and set the stack's height. Then r²SCAN+rVV10 relaxed its atoms for up to about eight steps at Γ, and r²SCAN at one other k-point lined up the sheet and the film's middle by the potentials at their atoms. The insulator's edges are medians over 6 cells of the glass alone, which PET-MAD quenched and r²SCAN relaxed. They are from PBE0 with 1/ε∞ of exact exchange, in one snapshot of PET-MAD's zero-point and 300 K vibrations. The sheet is cut from the 2H crystal, as r²SCAN+rVV10 relaxes that. Its edges are the free sheet's in HSE06, each moved as spin–orbit coupling moves r²SCAN's. The code is our DFT code, but for the crystal, the spin–orbit shifts and the glass's ε∞, which are VASP's.", "check_against_measurements": {"summary": "This method failed its check, against 20 barriers for holes by photoemission on MoS₂ and WS₂ of one or more layers. A change of insulator was 1.31 eV off (root mean square), where 0.5 was allowed and predicting no change gives 1.28. The values were 1.0 eV off, and the worst, one each of TiO₂ and ZnO, 2.5 eV. Three changes of channel on silica were 0.95 eV off, against 0.57. Six conduction edges by internal photoemission were from 0.4 eV too low to 1.4 eV too high. These figures are from before hydrogen was tethered to the anions in the melt. The channel's gap, which the barrier for electrons subtracts, is unchecked, as are the density, the permittivity and the bonds.", "properties": {}}, "caveats": ["The barriers rest on the dipoles of the film's faces, which the potential and the assumed amount of hydrogen set, and the standard errors leave that out. The potential feels no long-range field, and nothing keeps a film unpolarised. So a stack's barriers are for the film's middle, between faces whose own can differ by 2 eV. An insulator that is grown on a sheet may meet it quite differently, and its screening of the sheet's gap isn't included.", "A stack has a gap if r²SCAN gives it over 0.3 eV at its one k-point. The others are averaged in, and the mean is unsound if they are the majority.", "By our own rule, a cell is partly crystallised if its cations' strongest Bragg peak is over half a perfect crystal's. Glassy ones have 0.15 to 0.4 of it, and some lie between.", "The hybrid's gaps of these glasses can miss those of real films by about 2 eV either way. Silica's is 9.9 eV against a measured 8.9 (Afanas'ev and Stesmans, 2000).", "The quick quench leaves defects in some films, such as molecules of water, or silicon with under four anions."], "this_stack": {"electron_barrier_ev": 0.218, "hole_barrier_ev": 2.358, "r2scan_gap_at_one_k_point_ev": 0.132}, "mean_of_all_stacks": {"electron_barrier_ev": -1.092, "hole_barrier_ev": 3.667, "percent_with_a_gap": 81.25}, "partly_crystallised": false, "strongest_bragg_peak_of_the_cations": 0.272, "closest_pair_across_without_hydrogen": {"atoms": "Se–O", "angstrom": 2.9}, "hydrogens_on_no_anion": 0, "quench_ps": 15.6, "structure_from_learned_potential": {"lattice_angstrom": [[11.424, 0.0, 0.0], [-5.712, 9.894, 0.0], [0.0, 0.0, 26.313]], "sites_fractional": [["W", 0.1523, 0.6378, 0.0483], ["Se", 0.82, 0.3056, 0.9855], ["Se", 0.8206, 0.3063, 0.1119], ["W", 0.3211, 0.9723, 0.0482], ["Se", 0.9862, 0.6369, 0.9848], ["Se", 0.9865, 0.64, 0.1115], ["W", 0.1554, 0.139, 0.0478], ["Se", 0.8192, 0.8054, 0.9838], ["Se", 0.8196, 0.805, 0.1104], ["W", 0.3201, 0.4728, 0.0477], ["Se", 0.9881, 0.1387, 0.9856], ["Se", 0.9877, 0.1377, 0.1107], ["W", 0.4882, 0.8062, 0.0486], ["Se", 0.1522, 0.4719, 0.9847], ["Se", 0.1535, 0.4723, 0.1116], ["W", 0.4879, 0.3077, 0.0489], ["Se", 0.155, 0.9716, 0.9843], ["Se", 0.1519, 0.9692, 0.1099], ["W", 0.6532, 0.6386, 0.0475], ["Se", 0.3217, 0.3065, 0.9846], ["Se", 0.3199, 0.3066, 0.111], ["W", 0.8192, 0.9714, 0.0477], ["Se", 0.4866, 0.6397, 0.9845], ["Se", 0.487, 0.6384, 0.1113], ["W", 0.6537, 0.139, 0.0488], ["Se", 0.3201, 0.8039, 0.9863], ["Se", 0.3197, 0.8051, 0.1113], ["W", 0.8202, 0.4729, 0.0485], ["Se", 0.4882, 0.1413, 0.9863], ["Se", 0.4859, 0.1391, 0.1118], ["W", 0.9853, 0.8037, 0.0471], ["Se", 0.6544, 0.4719, 0.9847], ["Se", 0.6544, 0.4739, 0.1119], ["W", 0.9872, 0.3057, 0.0485], ["Se", 0.6533, 0.9734, 0.9848], ["Se", 0.6548, 0.9728, 0.1117], ["O", 0.0356, 0.4313, 0.5102], ["Al", 0.205, 0.6569, 0.8399], ["Sn", 0.8029, 0.0393, 0.2833], ["O", 0.2583, 0.6817, 0.465], ["O", 0.3607, 0.716, 0.5656], ["Al", 0.7537, 0.8253, 0.6077], ["Al", 0.6805, 0.265, 0.4406], ["O", 0.8883, 0.1238, 0.8808], ["Al", 0.2696, 0.8945, 0.2834], ["O", 0.8441, 0.2877, 0.8076], ["O", 0.5405, 0.8387, 0.7349], ["O", 0.33, 0.1449, 0.5385], ["O", 0.8741, 0.1126, 0.5061], ["O", 0.7571, 0.3794, 0.3881], ["O", 0.8426, 0.2071, 0.3171], ["O", 0.3186, 0.7864, 0.3105], ["Sn", 0.4864, 0.8325, 0.2762], ["O", 0.1278, 0.2342, 0.5391], ["O", 0.4697, 0.9064, 0.6414], ["Sn", 0.3495, 0.6715, 0.7371], ["Sn", 0.66, 0.4964, 0.7434], ["Sn", 0.9899, 0.4157, 0.7583], ["O", 0.9741, 0.8112, 0.7633], ["Sn", 0.5297, 0.1866, 0.5401], ["O", 0.1171, 0.7445, 0.5527], ["O", 0.6125, 0.837, 0.5967], ["Al", 0.5807, 0.8468, 0.6669], ["O", 0.6294, 0.9203, 0.333], ["O", 0.3544, 0.0686, 0.3009], ["O", 0.365, 0.4742, 0.5834], ["O", 0.4783, 0.6508, 0.2834], ["O", 0.7062, 0.1218, 0.4273], ["O", 0.4179, 0.5602, 0.7808], ["O", 0.7989, 0.7281, 0.5721], ["O", 0.3687, 0.9066, 0.2271], ["O", 0.5027, 0.2016, 0.4405], ["O", 0.5685, 0.9187, 0.4988], ["Al", 0.5084, 0.9004, 0.5698], ["Al", 0.3309, 0.5905, 0.6124], ["Al", 0.6263, 0.1223, 0.6508], ["O", 0.798, 0.9832, 0.7844], ["O", 0.9005, 0.9561, 0.3234], ["O", 0.4329, 0.9517, 0.398], ["O", 0.2166, 0.057, 0.3859], ["O", 0.6841, 0.5271, 0.671], ["Sn", 0.0634, 0.7233, 0.7304], ["O", 0.9815, 0.5364, 0.699], ["Al", 0.0826, 0.9788, 0.3355], ["Sn", 0.7971, 0.8032, 0.3764], ["O", 0.5929, 0.2739, 0.8537], ["O", 0.1907, 0.5027, 0.8557], ["O", 0.8116, 0.681, 0.3113], ["O", 0.4213, 0.6598, 0.6684], ["O", 0.3144, 0.2991, 0.8376], ["Sn", 0.9943, 0.0356, 0.5335], ["O", 0.3618, 0.7644, 0.8074], ["O", 0.4804, 0.3187, 0.7465], ["Al", 0.9923, 0.2763, 0.5338], ["O", 0.1519, 0.1219, 0.2935], ["Sn", 0.4201, 0.1411, 0.3728], ["O", 0.7396, 0.4019, 0.29], ["O", 0.7346, 0.3045, 0.65], ["Sn", 0.9499, 0.42, 0.6363], ["O", 0.4797, 0.336, 0.3409], ["Sn", 0.6905, 0.4927, 0.3438], ["O", 0.396, 0.1155, 0.8022], ["Al", 0.752, 0.2859, 0.3294], ["O", 0.1667, 0.7328, 0.8892], ["O", 0.3973, 0.9602, 0.5364], ["O", 0.9491, 0.6126, 0.2318], ["Al", 0.1132, 0.9425, 0.4351], ["O", 0.934, 0.2577, 0.5975], ["O", 0.4959, 0.0989, 0.6947], ["Sn", 0.1341, 0.0048, 0.6543], ["O", 0.718, 0.0434, 0.6718], ["O", 0.0762, 0.9395, 0.5717], ["Al", 0.5707, 0.6213, 0.8146], ["O", 0.6474, 0.9366, 0.2339], ["Al", 0.35, 0.9372, 0.6719], ["Sn", 0.3568, 0.225, 0.2595], ["O", 0.9578, 0.2997, 0.6935], ["Sn", 0.3186, 0.2895, 0.5788], ["O", 0.35, 0.3936, 0.2645], ["Al", 0.9403, 0.7405, 0.2626], ["O", 0.5901, 0.1462, 0.3413], ["O", 0.1014, 0.8585, 0.293], ["Sn", 0.3621, 0.4627, 0.3356], ["O", 0.0768, 0.6141, 0.7908], ["O", 0.5354, 0.3306, 0.5894], ["O", 0.2501, 0.0112, 0.7123], ["O", 0.8926, 0.9958, 0.5997], ["O", 0.7946, 0.4612, 0.7741], ["O", 0.9377, 0.8548, 0.2184], ["O", 0.6069, 0.0973, 0.5837], ["O", 0.1896, 0.4853, 0.7428], ["O", 0.0142, 0.7948, 0.6617], ["O", 0.2394, 0.1244, 0.1989], ["O", 0.5884, 0.4807, 0.8213], ["O", 0.6925, 0.685, 0.764], ["O", 0.2027, 0.1964, 0.6378], ["O", 0.9321, 0.1178, 0.2255], ["O", 0.7299, 0.8171, 0.6744], ["O", 0.1465, 0.5312, 0.6091], ["Al", 0.6027, 0.021, 0.3763], ["O", 0.9925, 0.8501, 0.3861], ["Sn", 0.0557, 0.048, 0.2263], ["O", 0.6213, 0.0535, 0.8304], ["O", 0.3955, 0.9882, 0.8931], ["Al", 0.2333, 0.9442, 0.5487], ["O", 0.8628, 0.5172, 0.598], ["Sn", 0.9571, 0.7189, 0.5909], ["Al", 0.8813, 0.1502, 0.8162], ["Sn", 0.5827, 0.8794, 0.808], ["O", 0.7016, 0.2981, 0.5051], ["O", 0.9892, 0.0299, 0.6967], ["O", 0.0004, 0.9675, 0.4691], ["Al", 0.7642, 0.3797, 0.8341], ["Sn", 0.379, 0.8755, 0.4662], ["Al", 0.4047, 0.1423, 0.7368], ["Al", 0.7293, 0.0069, 0.4675], ["Al", 0.5, 0.0957, 0.8457], ["Al", 0.4627, 0.3028, 0.8187], ["O", 0.0428, 0.2614, 0.7885], ["Sn", 0.8432, 0.8647, 0.7384], ["O", 0.2721, 0.9654, 0.6185], ["O", 0.6551, 0.6097, 0.3903], ["Sn", 0.1755, 0.6099, 0.5321], ["Al", 0.6882, 0.4213, 0.6255], ["O", 0.2178, 0.917, 0.4757], ["O", 0.2545, 0.7797, 0.7081], ["O", 0.7397, 0.8989, 0.4234], ["O", 0.6001, 0.7543, 0.8535], ["Sn", 0.9128, 0.1287, 0.6562], ["O", 0.5235, 0.2723, 0.2209], ["O", 0.8556, 0.4777, 0.8855], ["Sn", 0.2358, 0.3995, 0.8078], ["H", 0.4631, 0.5962, 0.2531], ["H", 0.4209, 0.9928, 0.2103], ["H", 0.6038, 0.3201, 0.2425], ["H", 0.8894, 0.5238, 0.2457], ["H", 0.9377, 0.2104, 0.8971], ["H", 0.4261, 0.9301, 0.9066], ["H", 0.2176, 0.8306, 0.8878], ["H", 0.937, 0.5618, 0.8788]]}, "structure_after_r2scan": {"lattice_angstrom": [[11.424, 0.0, 0.0], [-5.712, 9.894, 0.0], [0.0, 0.0, 26.313]], "sites_fractional": [["W", 0.2092, 0.61, 0.0481], ["Se", 0.876, 0.2803, 0.9853], ["Se", 0.8779, 0.2794, 0.1131], ["W", 0.3808, 0.9487, 0.0487], ["Se", 0.0433, 0.6108, 0.9841], ["Se", 0.0468, 0.6154, 0.1131], ["W", 0.2142, 0.1121, 0.0484], ["Se", 0.8766, 0.7772, 0.9836], ["Se", 0.877, 0.7777, 0.1113], ["W", 0.38, 0.4468, 0.0481], ["Se", 0.0464, 0.1141, 0.9851], ["Se", 0.0449, 0.112, 0.1102], ["W", 0.5458, 0.7816, 0.0487], ["Se", 0.2112, 0.4451, 0.9843], ["Se", 0.2119, 0.4455, 0.112], ["W", 0.5417, 0.281, 0.0501], ["Se", 0.2124, 0.9456, 0.9847], ["Se", 0.2105, 0.9443, 0.1118], ["W", 0.7116, 0.6097, 0.0481], ["Se", 0.3789, 0.2797, 0.9842], ["Se", 0.3762, 0.2799, 0.1131], ["W", 0.8771, 0.945, 0.0475], ["Se", 0.5458, 0.6141, 0.9847], ["Se", 0.5457, 0.6132, 0.1119], ["W", 0.7134, 0.1092, 0.0497], ["Se", 0.3779, 0.7793, 0.985], ["Se", 0.3773, 0.7785, 0.1118], ["W", 0.8813, 0.4497, 0.0496], ["Se", 0.5495, 0.1177, 0.9872], ["Se", 0.5463, 0.1135, 0.1131], ["W", 0.0426, 0.7773, 0.0477], ["Se", 0.7111, 0.4431, 0.9855], ["Se", 0.7119, 0.4465, 0.1134], ["W", 0.0423, 0.281, 0.0484], ["Se", 0.7113, 0.9462, 0.9837], ["Se", 0.7135, 0.9441, 0.1134], ["O", 0.0244, 0.4356, 0.5107], ["Al", 0.2006, 0.6657, 0.8418], ["Sn", 0.7878, 0.0524, 0.2825], ["O", 0.2413, 0.6898, 0.4658], ["O", 0.3464, 0.7188, 0.566], ["Al", 0.7387, 0.8272, 0.6087], ["Al", 0.6581, 0.2706, 0.4399], ["O", 0.8661, 0.1288, 0.8839], ["Al", 0.2436, 0.8988, 0.2806], ["O", 0.8284, 0.3075, 0.8078], ["O", 0.5263, 0.8455, 0.7344], ["O", 0.3151, 0.1498, 0.5395], ["O", 0.8587, 0.1162, 0.5057], ["O", 0.7329, 0.3859, 0.3874], ["O", 0.8248, 0.2183, 0.3172], ["O", 0.2992, 0.7957, 0.3078], ["Sn", 0.4692, 0.8529, 0.2725], ["O", 0.1114, 0.2337, 0.539], ["O", 0.455, 0.9093, 0.6416], ["Sn", 0.3364, 0.6758, 0.7379], ["Sn", 0.6428, 0.5065, 0.744], ["Sn", 0.9828, 0.4184, 0.76], ["O", 0.9617, 0.8179, 0.7642], ["Sn", 0.5137, 0.1895, 0.5426], ["O", 0.1023, 0.7488, 0.5535], ["O", 0.5984, 0.8402, 0.597], ["Al", 0.5673, 0.8515, 0.667], ["O", 0.61, 0.9285, 0.3307], ["O", 0.3312, 0.0695, 0.3008], ["O", 0.3474, 0.4757, 0.5841], ["O", 0.4438, 0.6625, 0.2716], ["O", 0.6861, 0.1283, 0.4269], ["O", 0.4059, 0.5649, 0.782], ["O", 0.7844, 0.7304, 0.5731], ["O", 0.3473, 0.9184, 0.2239], ["O", 0.4812, 0.2078, 0.4386], ["O", 0.552, 0.9243, 0.4989], ["Al", 0.4933, 0.9033, 0.5703], ["Al", 0.3158, 0.5939, 0.6131], ["Al", 0.6146, 0.127, 0.6516], ["O", 0.7844, 0.9883, 0.7843], ["O", 0.8832, 0.9681, 0.3238], ["O", 0.4139, 0.9555, 0.3978], ["O", 0.1957, 0.0595, 0.3861], ["O", 0.6684, 0.5321, 0.6715], ["Sn", 0.0457, 0.7225, 0.7331], ["O", 0.9701, 0.5375, 0.7013], ["Al", 0.0637, 0.9882, 0.3349], ["Sn", 0.7779, 0.8099, 0.3755], ["O", 0.592, 0.2881, 0.8551], ["O", 0.1911, 0.5133, 0.8577], ["O", 0.7822, 0.6889, 0.3091], ["O", 0.4067, 0.6636, 0.669], ["O", 0.2974, 0.2948, 0.8358], ["Sn", 0.9761, 0.0353, 0.5339], ["O", 0.355, 0.7738, 0.8076], ["O", 0.4704, 0.3236, 0.7482], ["Al", 0.9781, 0.2789, 0.5339], ["O", 0.1372, 0.1353, 0.2941], ["Sn", 0.3985, 0.1461, 0.3715], ["O", 0.7195, 0.4113, 0.2893], ["O", 0.7225, 0.3087, 0.6513], ["Sn", 0.9369, 0.4232, 0.6379], ["O", 0.4548, 0.3362, 0.3354], ["Sn", 0.6645, 0.4982, 0.3424], ["O", 0.3995, 0.1219, 0.8038], ["Al", 0.7312, 0.2946, 0.3289], ["O", 0.1719, 0.7505, 0.8903], ["O", 0.3815, 0.965, 0.5376], ["O", 0.911, 0.6246, 0.2258], ["Al", 0.0928, 0.9427, 0.4348], ["O", 0.9215, 0.2622, 0.5979], ["O", 0.4846, 0.1019, 0.6957], ["Sn", 0.1213, 0.0084, 0.6565], ["O", 0.7059, 0.0476, 0.672], ["O", 0.0617, 0.9436, 0.5732], ["Al", 0.5565, 0.6271, 0.8175], ["O", 0.6329, 0.9589, 0.2319], ["Al", 0.3366, 0.9404, 0.6731], ["Sn", 0.3442, 0.2306, 0.2594], ["O", 0.9466, 0.3018, 0.6946], ["Sn", 0.2992, 0.2911, 0.5794], ["O", 0.3416, 0.402, 0.2528], ["Al", 0.9107, 0.7528, 0.2603], ["O", 0.57, 0.1518, 0.3406], ["O", 0.0758, 0.866, 0.2902], ["Sn", 0.3247, 0.4743, 0.3189], ["O", 0.0711, 0.6192, 0.7927], ["O", 0.521, 0.3325, 0.5921], ["O", 0.2401, 0.0195, 0.7142], ["O", 0.8768, 0.9978, 0.6003], ["O", 0.7882, 0.4922, 0.7753], ["O", 0.9077, 0.8727, 0.2193], ["O", 0.5938, 0.1015, 0.5848], ["O", 0.1798, 0.4856, 0.7431], ["O", 0.0012, 0.7976, 0.6634], ["O", 0.2214, 0.1241, 0.2], ["O", 0.5725, 0.4862, 0.8244], ["O", 0.6764, 0.6932, 0.7659], ["O", 0.1836, 0.1983, 0.6385], ["O", 0.9218, 0.1388, 0.2264], ["O", 0.7163, 0.8208, 0.6755], ["O", 0.1319, 0.5361, 0.6103], ["Al", 0.5831, 0.0266, 0.3756], ["O", 0.9726, 0.8552, 0.3847], ["Sn", 0.0405, 0.063, 0.2265], ["O", 0.6366, 0.0701, 0.8281], ["O", 0.4118, 0.9947, 0.8913], ["Al", 0.2176, 0.9488, 0.5497], ["O", 0.8504, 0.5221, 0.6002], ["Sn", 0.9438, 0.7238, 0.5924], ["Al", 0.8434, 0.1558, 0.8202], ["Sn", 0.5732, 0.8846, 0.8071], ["O", 0.6798, 0.3012, 0.5047], ["O", 0.9757, 0.0331, 0.6976], ["O", 0.9761, 0.9588, 0.4705], ["Al", 0.7599, 0.4087, 0.8346], ["Sn", 0.3626, 0.8835, 0.4666], ["Al", 0.3965, 0.147, 0.7385], ["Al", 0.7119, 0.0144, 0.467], ["Al", 0.513, 0.112, 0.846], ["Al", 0.4535, 0.3075, 0.8204], ["O", 0.0208, 0.2687, 0.7949], ["Sn", 0.8302, 0.8709, 0.7397], ["O", 0.2587, 0.9708, 0.6199], ["O", 0.6407, 0.6159, 0.3918], ["Sn", 0.1614, 0.6151, 0.5328], ["Al", 0.6753, 0.4254, 0.6271], ["O", 0.2008, 0.9228, 0.4762], ["O", 0.2392, 0.7836, 0.7098], ["O", 0.7195, 0.9066, 0.4216], ["O", 0.5856, 0.7623, 0.8554], ["Sn", 0.901, 0.1326, 0.6564], ["O", 0.5033, 0.2572, 0.2194], ["O", 0.8518, 0.5095, 0.8853], ["Sn", 0.2224, 0.4017, 0.8091], ["H", 0.4655, 0.6285, 0.2413], ["H", 0.3987, 0.0096, 0.2104], ["H", 0.5858, 0.3144, 0.2385], ["H", 0.8552, 0.5365, 0.241], ["H", 0.9604, 0.1637, 0.8912], ["H", 0.4382, 0.9368, 0.9078], ["H", 0.2362, 0.8468, 0.8888], ["H", 0.9332, 0.5935, 0.8783]]}, "definitions": "The barrier for holes is the channel's valence edge less the insulator's, and that for electrons is the insulator's conduction edge less the channel's. By our own rule, the glass's valence edge passes over one filled level for every 20 anions, which in oxides usually puts it 0.2 to 0.7 eV under the highest, and with nitrogen can put it further. Its conduction edge passes over up to as many empty levels that are spread over fewer than ten atoms.", "run_times": ["r²SCAN and HSE06 on the channel in our DFT code, 2 runs (3 to 12 atoms): 24 to 45 s each on 16 vCPUs (AMD EPYC, Intel Xeon).", "melt, quench and vibrations of the glass with PET-MAD, 6 runs (121 atoms): 2,527 to 3,013 s each on 4 vCPUs (AMD EPYC).", "r²SCAN relaxation of the glass in our DFT code, 6 runs (121 atoms): 102 to 208 s each on 16 vCPUs (AMD EPYC, Intel Xeon).", "levels of the glass in our DFT code, once with HSE06 and twice with dielectric-dependent PBE0, 6 runs (121 atoms): 276 to 430 s each on 16 vCPUs (AMD EPYC, Intel Xeon).", "melt and quench of the film with PET-MAD, 16 runs (144 atoms): 839 to 2,381 s each on 4 vCPUs (AMD EPYC, Intel Xeon).", "relaxation of the sheet on the film with PET-MAD and D3, 16 runs (180 atoms): 289 to 838 s each on 4 vCPUs (AMD EPYC, Intel Xeon).", "r²SCAN+rVV10 relaxation of the stack in our DFT code, 16 runs (180 atoms): 81 to 252 s each on 16 vCPUs (AMD EPYC, Intel Xeon)."]}